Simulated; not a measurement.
{"material": "amorphous SiO₂/largely crystalline HfO₂ with an oxide layer of B, at 3.6×10¹⁴ cations/cm²", "family": "thinner and thicker dipole layers between amorphous silica and largely crystalline hafnia", "design": {"dopant": "B", "codopant": null, "share": 50, "cations": 4}, "added_cations_1e14_per_cm2": {"B": 3.63}, "method": "Learned potentials made this structure. NEP89 quenched the two films, and PET-MAD relaxed them, and then, with every mass set to 25 u, melted the middle of the stack at 5000 K, held it at 3200 K for 4.5 ps, cooled it to 1400 K in 9 ps and then to 100 K, and relaxed it. r²SCAN at 500 eV (PAW, Γ point, dipole correction) then relaxed it for up to 12 steps, towards 0.12 eV/Å. Atoms tagged 0 stayed where the potentials put them, and those tagged 2 moved as one body. The undoped stacks' and crystalline oxides' values were calculated beforehand in the DFT code, with the same PAW files. A threshold shift is the vacuum step of a blank, which is the same stack with a layer of HfO₂, less this stack's. The blank's layer has as many cations as this one. What HSE06 adds to the blank is taken from a blank with eight. No cell was tested for whether bonds still join the silica to the hafnia.", "check_against_measurements": "At this dose the method failed its check. With La, Al and Y, mean shifts from the blank were 0.165 V off, where predicting no shift gives 0.166, though the three came out in the measured order. From the stack with no layer, which wasn't the check's zero, they were 0.05 V off. The measured values were interpolated or scaled from other doses, and the other elements and quantities are unchecked at this one. No measured shift was compared for B.", "limits": "There is no silicon channel, gate metal or fixed charge, and the layer was put at the interface by hand. The potentials have no explicit long-range electrostatics. PET-MAD's energies favour large dipoles more than r²SCAN's do, so it probably exaggerates differences between layers. The slab's free faces can set its gap. The melt's height is fixed by an assumed volume for each oxide, which the added thickness mostly repeats.", "note": "This is one small glass. Its step scatters from glass to glass by 0.6 to 1.2 V, depending on the layer, so only the mean of many is a prediction. A state's shares are as the DFT code divides it among the atoms, and another division would give other shares.", "zero_of_the_shifts": "The blank only adds HfO₂ to HfO₂, which should shift nothing, yet its vacuum step lies 0.21 ± 0.05 V from that of the stack with no layer, for an unknown cause. So the zero of these shifts is unsure by about that much, and those from the blank were mostly more negative than the measured ones. This layer's mean shift is negative from the blank and positive from the stack with no layer, so the calculation doesn't show which way it moves a threshold.", "threshold_shift_of_all_cells_V": {"mean": -0.098, "standard_error": 0.08, "cells": 127, "mean_from_the_stack_with_no_layer": 0.111}, "r2SCAN": {"vacuum_step_hafnia_less_silica_eV": -0.918, "slab_gap_eV": 4.314, "highest_filled_state_shares": {"O": 0.96, "Si": 0.0, "Hf": 0.04, "B": 0.0}, "lowest_empty_state_shares": {"O": 0.38, "Si": 0.0, "Hf": 0.61, "B": 0.01}, "threshold_shift_V": 0.259, "largest_force_left_eV_per_angstrom": 0.105, "dopants": {"B": {"effective_coordination_number": 2.97, "oxygen_bond_angstrom": 1.375, "share_of_its_oxygens_on_Si": 0.5, "share_of_its_oxygens_on_Hf": 0.58}}, "Si_O_Si_bridges": 42, "oxygens_on_one_Si": 12, "O_O_bonds": 0}, "structure_from_the_learned_potentials": {"cell_angstrom": [10.5, 10.5, 27.0], "elements": "O O Si O O Si O O O O Si Si O Si O O Si Si Si O Si O O O Si Si O O O O Si Si O O O O Si O O O O O Si O Si Si O Si O O O O Si O O O O O O O O Si O Si Si Si O O Si O O O O O Hf O O O O O O Hf Hf Hf Hf O Hf Hf O O O O O O O Hf O Hf O O O O O O Hf O Hf Hf O O Hf O Hf O O O O O Hf Hf Hf O O Hf O O O Hf O O O Hf Hf O O Hf O O O O Hf Hf O O O O O O B B O B O B", "tags": "1001110011011110011100101001010001101000000101000011000101100111111101012112212121111221111122222121122112221122212211111111222211122122121122221111111111", "positions_angstrom": [[2.982, 6.792, 9.4], [4.109, 6.675, 7.197], [1.584, 4.051, 7.72], [9.336, 0.828, 13.225], [4.187, 5.162, 10.582], [0.597, 6.48, 11.363], [2.352, 7.379, 5.443], [8.678, 5.124, 7.337], [2.731, 1.619, 9.853], [8.823, 3.645, 9.424], [1.629, 8.667, 6.164], [10.148, 3.722, 12.141], [0.572, 2.662, 11.284], [1.871, 7.982, 9.345], [6.548, 0.089, 12.028], [1.655, 8.47, 7.79], [7.398, 9.168, 8.253], [2.563, 9.472, 12.051], [6.691, 0.345, 10.431], [2.92, 3.259, 11.92], [3.836, 0.393, 6.022], [2.869, 3.189, 7.252], [2.179, 6.044, 11.511], [0.127, 3.354, 7.556], [2.03, 2.908, 10.594], [7.943, 5.652, 5.973], [7.91, 9.407, 5.153], [1.244, 10.401, 12.23], [6.96, 10.434, 7.333], [2.466, 9.015, 10.489], [5.672, 6.67, 7.616], [6.789, 10.482, 5.712], [5.194, 10.15, 5.472], [0.497, 7.352, 9.97], [3.88, 10.376, 12.309], [5.534, 3.272, 6.378], [0.34, 0.336, 13.482], [0.074, 8.82, 5.676], [6.182, 8.06, 8.312], [6.534, 6.389, 6.285], [7.602, 4.289, 5.1], [2.514, 9.981, 5.77], [3.943, 3.288, 6.022], [5.187, 0.474, 9.849], [9.007, 8.393, 5.879], [5.21, 0.57, 12.845], [3.984, 0.674, 7.627], [2.973, 6.073, 6.191], [8.116, 2.613, 7.003], [3.692, 1.853, 5.268], [8.596, 3.257, 12.016], [1.834, 4.038, 9.385], [9.042, 3.619, 7.851], [3.614, 4.779, 5.368], [7.008, 1.477, 5.067], [4.82, 2.968, 9.099], [8.846, 6.849, 5.326], [10.244, 5.122, 11.337], [6.522, 4.1, 10.727], [8.65, 8.45, 7.477], [5.913, 5.393, 8.584], [4.157, 1.46, 9.058], [7.485, 1.69, 10.179], [7.833, 3.188, 10.608], [3.932, 3.204, 13.187], [5.31, 4.404, 9.712], [10.499, 7.324, 12.589], [4.364, 4.622, 13.779], [7.038, 2.917, 5.837], [7.579, 9.663, 9.765], [1.665, 5.462, 6.942], [5.133, 2.18, 12.708], [0.414, 5.941, 21.926], [9.267, 5.891, 18.283], [5.194, 5.539, 15.43], [8.054, 7.682, 19.917], [5.334, 0.687, 20.112], [1.108, 1.627, 14.185], [8.099, 2.431, 21.872], [4.23, 9.303, 18.068], [0.409, 2.441, 21.931], [7.844, 0.403, 14.534], [3.11, 7.597, 17.396], [9.733, 8.034, 14.243], [5.305, 9.508, 16.078], [0.407, 9.444, 21.933], [6.807, 4.182, 21.499], [10.432, 7.65, 17.768], [9.419, 9.484, 18.251], [8.608, 3.946, 15.815], [9.888, 7.244, 15.978], [6.326, 4.652, 17.05], [8.055, 4.18, 19.914], [8.099, 9.427, 21.878], [5.334, 4.187, 20.109], [1.556, 7.692, 21.503], [0.084, 0.689, 20.115], [2.883, 0.393, 17.763], [2.804, 7.698, 19.917], [3.698, 2.503, 18.276], [5.733, 0.088, 14.318], [8.054, 0.679, 19.919], [5.334, 7.69, 20.111], [9.38, 2.535, 18.255], [5.315, 2.681, 16.846], [0.082, 7.692, 20.116], [4.218, 2.438, 20.398], [6.805, 7.682, 21.502], [1.984, 1.319, 16.258], [3.436, 9.372, 15.249], [1.554, 0.692, 21.506], [8.104, 5.926, 21.872], [9.47, 2.436, 20.401], [6.68, 2.673, 15.132], [5.658, 2.435, 21.926], [2.85, 9.443, 21.877], [3.362, 2.269, 14.478], [6.92, 5.041, 14.561], [8.123, 4.21, 17.861], [10.354, 2.952, 15.471], [2.576, 4.451, 17.815], [3.96, 5.961, 18.266], [3.944, 4.207, 16.34], [8.405, 0.751, 17.774], [2.805, 4.19, 19.913], [2.855, 5.942, 21.867], [2.852, 2.445, 21.875], [9.472, 5.936, 20.4], [1.517, 6.34, 17.79], [0.339, 9.604, 14.529], [8.041, 8.992, 14.209], [9.468, 9.439, 20.404], [6.803, 0.682, 21.504], [6.897, 2.273, 17.945], [5.661, 5.936, 21.923], [4.222, 5.939, 20.395], [4.577, 0.813, 16.675], [0.084, 4.187, 20.115], [2.695, 7.163, 15.372], [1.042, 3.824, 16.696], [1.559, 4.189, 21.501], [4.217, 9.439, 20.402], [5.657, 9.435, 21.93], [2.805, 0.696, 19.92], [1.655, 9.076, 17.659], [5.204, 7.471, 16.134], [9.197, 1.242, 15.897], [10.455, 3.878, 13.715], [2.899, 8.272, 14.595], [3.102, 5.983, 10.496], [7.163, 10.273, 16.48], [2.266, 1.68, 14.985], [2.644, 8.321, 13.222], [7.368, 3.885, 15.097]]}, "structure_after_r2SCAN": {"cell_angstrom": [10.5, 10.5, 27.0], "elements": "O O Si O O Si O O O O Si Si O Si O O Si Si Si O Si O O O Si Si O O O O Si Si O O O O Si O O O O O Si O Si Si O Si O O O O Si O O O O O O O O Si O Si Si Si O O Si O O O O O Hf O O O O O O Hf Hf Hf Hf O Hf Hf O O O O O O O Hf O Hf O O O O O O Hf O Hf Hf O O Hf O Hf O O O O O Hf Hf Hf O O Hf O O O Hf O O O Hf Hf O O Hf O O O O Hf Hf O O O O O O B B O B O B", "tags": "1001110011011110011100101001010001101000000101000011000101100111111101012112212121111221111122222121122112221122212211111111222211122122121122221111111111", "positions_angstrom": [[2.946, 6.726, 9.366], [4.109, 6.675, 7.197], [1.584, 4.051, 7.72], [9.268, 0.777, 13.055], [4.163, 5.132, 10.573], [0.558, 6.435, 11.306], [2.352, 7.379, 5.443], [8.678, 5.124, 7.337], [2.716, 1.593, 9.812], [8.796, 3.654, 9.415], [1.629, 8.667, 6.164], [10.134, 3.672, 12.067], [0.501, 2.591, 11.177], [1.856, 7.932, 9.312], [6.517, 0.111, 11.999], [1.655, 8.47, 7.79], [7.398, 9.168, 8.253], [2.506, 9.447, 11.955], [6.696, 0.346, 10.399], [2.814, 3.251, 11.861], [3.836, 0.393, 6.022], [2.869, 3.189, 7.252], [2.14, 6.018, 11.482], [0.127, 3.354, 7.556], [1.97, 2.861, 10.534], [7.943, 5.652, 5.973], [7.91, 9.407, 5.153], [1.158, 10.337, 12.078], [6.96, 10.434, 7.333], [2.474, 8.98, 10.404], [5.672, 6.67, 7.616], [6.789, 10.482, 5.712], [5.194, 10.15, 5.472], [0.477, 7.308, 9.915], [3.803, 10.374, 12.207], [5.534, 3.272, 6.378], [0.258, 0.268, 13.334], [0.074, 8.82, 5.676], [6.182, 8.06, 8.312], [6.534, 6.389, 6.285], [7.602, 4.289, 5.1], [2.514, 9.981, 5.77], [3.943, 3.288, 6.022], [5.192, 0.462, 9.824], [9.007, 8.393, 5.879], [5.125, 0.559, 12.751], [3.984, 0.674, 7.627], [2.973, 6.073, 6.191], [8.116, 2.613, 7.003], [3.692, 1.853, 5.268], [8.569, 3.242, 11.999], [1.824, 4.03, 9.369], [9.042, 3.619, 7.851], [3.614, 4.779, 5.368], [7.008, 1.477, 5.067], [4.815, 2.962, 9.083], [8.846, 6.849, 5.326], [10.234, 5.066, 11.257], [6.501, 4.095, 10.724], [8.65, 8.45, 7.477], [5.913, 5.393, 8.584], [4.157, 1.456, 9.051], [7.476, 1.692, 10.141], [7.808, 3.186, 10.592], [3.861, 3.177, 13.082], [5.298, 4.399, 9.703], [10.413, 7.289, 12.49], [4.308, 4.591, 13.644], [7.038, 2.917, 5.837], [7.597, 9.658, 9.765], [1.665, 5.462, 6.942], [5.049, 2.162, 12.571], [0.351, 5.859, 21.737], [9.212, 5.8, 18.097], [5.17, 5.462, 15.28], [7.991, 7.6, 19.728], [5.27, 0.605, 19.923], [1.057, 1.539, 14.026], [8.035, 2.348, 21.682], [4.179, 9.216, 17.915], [0.345, 2.359, 21.742], [7.745, 0.431, 14.355], [3.042, 7.532, 17.211], [9.595, 8.009, 14.106], [5.266, 9.428, 15.942], [0.344, 9.362, 21.743], [6.743, 4.1, 21.31], [10.36, 7.557, 17.604], [9.358, 9.402, 18.068], [8.569, 3.837, 15.633], [9.773, 7.205, 15.821], [6.29, 4.545, 16.842], [7.991, 4.098, 19.724], [8.035, 9.345, 21.688], [5.27, 4.105, 19.92], [1.493, 7.61, 21.314], [0.02, 0.607, 19.926], [2.799, 0.276, 17.586], [2.741, 7.616, 19.727], [3.668, 2.443, 18.099], [5.607, 0.051, 14.214], [7.991, 0.597, 19.73], [5.27, 7.608, 19.922], [9.343, 2.452, 18.06], [5.252, 2.576, 16.685], [0.018, 7.61, 19.927], [4.155, 2.356, 20.209], [6.741, 7.6, 21.313], [1.917, 1.258, 16.107], [3.343, 9.257, 15.2], [1.491, 0.61, 21.317], [8.04, 5.844, 21.683], [9.406, 2.354, 20.211], [6.673, 2.543, 14.926], [5.594, 2.353, 21.737], [2.786, 9.361, 21.687], [3.297, 2.22, 14.35], [6.876, 4.927, 14.373], [8.077, 4.115, 17.676], [10.331, 2.859, 15.352], [2.548, 4.379, 17.634], [3.921, 5.899, 18.067], [3.907, 4.118, 16.166], [8.36, 0.662, 17.588], [2.742, 4.108, 19.724], [2.791, 5.86, 21.678], [2.789, 2.363, 21.686], [9.408, 5.854, 20.211], [1.46, 6.274, 17.608], [0.259, 9.538, 14.38], [7.93, 9.001, 14.067], [9.404, 9.357, 20.214], [6.74, 0.6, 21.314], [6.855, 2.204, 17.763], [5.598, 5.854, 21.734], [4.158, 5.857, 20.205], [4.498, 0.723, 16.525], [0.02, 4.105, 19.926], [2.608, 7.051, 15.204], [0.994, 3.756, 16.57], [1.496, 4.107, 21.312], [4.154, 9.357, 20.212], [5.593, 9.353, 21.74], [2.741, 0.614, 19.73], [1.589, 9.008, 17.5], [5.157, 7.397, 15.93], [9.153, 1.151, 15.72], [10.494, 3.818, 13.624], [2.818, 8.187, 14.48], [3.066, 5.937, 10.476], [7.087, 10.241, 16.323], [2.202, 1.611, 14.834], [2.593, 8.299, 13.11], [7.34, 3.776, 14.905]]}, "run_times": ["melt and quench of 2 cells with the learned potential PET-MAD, 64 runs (154 atoms): 2,157 to 5,452 s each on 4 vCPUs (AMD EPYC, Intel Xeon).", "r²SCAN relaxation, 128 runs (154 atoms): 102 to 802 s each on 16 vCPUs (AMD EPYC, Intel Xeon).", "HSE06 single point, 4 runs (154 atoms): 323 to 417 s each on 16 vCPUs (AMD EPYC)."]}